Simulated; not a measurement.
{"material": "amorphous Al₀.₇Ca₀.₃O₁.₃₅ on 3C-SiC", "family": "amorphous insulators on silicon, germanium and other cubic channels", "design": {"channel": "3C-SiC", "host": "Al", "guest": "Ca", "share": 0.3, "nitrogen": 0}, "what": "one periodic stack of amorphous Al₀.₇Ca₀.₃O₁.₃₅ and 3C-SiC(001), with two interfaces", "formula": "Al28Ca12C60O74Si70", "method": "A stack is periodic, with two abrupt interfaces on 3C-SiC(001), and has no native oxide, interlayer, hydrogen or fixed charge. Both of the channel's faces end in Si. The insulator has just enough extra anions to take the electrons of the faces' cut bonds. The insulator was melted and quenched between the faces by the learned potential PET-MAD, with every mass set to 25 u, under restraints that keep the channel whole, its back bonds free of anions, the anions apart and the film unpolarised. Then r²SCAN relaxed it for up to about eight steps at one k-point, with the channel's inner planes held, and lined up the two sides by the potentials at their atoms. The insulator's edges are medians over 6 cells of the glass alone, which PET-MAD quenched and r²SCAN relaxed. They are from PBE0 with 1/ε∞ of exact exchange, in one snapshot of PET-MAD's zero-point and 300 K vibrations. The channel's edges are HSE06's at r²SCAN's lattice, with the valence edge raised as spin–orbit coupling raises r²SCAN's. The code is our DFT code, but for the channel's lattice and spin–orbit shift and the glass's ε∞, which are VASP's.", "check_against_measurements": {"summary": "This method failed its check, against internal photoemission from one group on 12 channels and photoemission from seven groups on silicon. Between channels, a change in the insulator's conduction edge over the channel's valence edge was 0.68 eV off (root mean square), where 0.5 was allowed and predicting no change gives 0.70. A change of insulator was 0.69 eV off for electrons, against 0.64, and 0.87 for holes, against 0.92. Without silica, both were about twice as far off as predicting no change. Against internal photoemission, the conduction edges of insulators other than silica lay 0.5 eV too low on silicon, on average, and 0.5 eV too high on germanium. Barriers for holes were 0.7 eV too high on average, and Al₂O₃'s and HfO₂'s on silicon 0.9 to 2.3 eV too high. Nine of the alloy channels weren't compared, SiGe among them. The channel's gap, which the barrier for electrons subtracts, is unchecked, as are the density, the permittivity and the bonds.", "properties": {}}, "caveats": ["The potential feels no long-range field, and it sets where the ions near the interface end up, and so the interface's dipole. Melting eight pairs again in r²SCAN moved their mean barriers by up to 0.7 eV, and the standard errors leave that out.", "A stack has a gap if r²SCAN gives it over 0.3 eV at its one k-point. The others are averaged in, and the mean is unsound if they are the majority.", "By our own rule, a cell is partly crystallised if its cations' strongest Bragg peak is over half a perfect crystal's. Glassy ones have 0.15 to 0.4 of it, and some lie between.", "The hybrid's gaps of these glasses can miss those of real films by about 2 eV either way. Silica's is 9.9 eV against a measured 8.9 (Afanas'ev and Stesmans, 2000)."], "this_stack": {"electron_barrier_ev": 2.417, "hole_barrier_ev": 2.229, "r2scan_gap_at_one_k_point_ev": 2.585}, "mean_of_all_stacks": {"electron_barrier_ev": 2.824, "hole_barrier_ev": 1.827, "percent_with_a_gap": 100.0}, "partly_crystallised": false, "strongest_bragg_peak_of_the_cations": 0.247, "mean_atom_of_the_channel_faces": {"bonds_to_insulator_anions": 2.05, "bonds_to_insulator_cations": 0.0, "bonds_along_the_face": 0.0, "share_with_under_four_bonds": 0.0}, "largest_force_left_ev_angstrom": 0.103, "quench_ps": 14.1, "structure_from_learned_potential": {"lattice_angstrom": [[8.708, 4.354, 0.0], [-4.354, 8.708, 0.0], [0.0, 0.0, 30.886]], "sites_fractional": [["Si", 0.9819, 0.9933, 0.4173], ["Si", 0.259, 0.0986, 0.4274], ["Si", 0.1701, 0.4043, 0.4271], ["Si", 0.5308, 0.5073, 0.4302], ["Si", 0.3981, 0.8036, 0.4344], ["Si", 0.7003, 0.8991, 0.4173], ["Si", 0.6253, 0.2018, 0.4246], ["Si", 0.8994, 0.2978, 0.4163], ["Si", 0.8115, 0.6031, 0.417], ["Si", 0.0954, 0.701, 0.4176], ["C", 0.2422, 0.2553, 0.3915], ["C", 0.3462, 0.9546, 0.3941], ["C", 0.4513, 0.6493, 0.3945], ["C", 0.5541, 0.3506, 0.3924], ["C", 0.6514, 0.0539, 0.3865], ["C", 0.7527, 0.7499, 0.3843], ["C", 0.8521, 0.4503, 0.3844], ["C", 0.9451, 0.1468, 0.3839], ["C", 0.0434, 0.8487, 0.3843], ["C", 0.145, 0.5473, 0.3867], ["Si", 0.1, 0.2009, 0.3518], ["Si", 0.2018, 0.9005, 0.3534], ["Si", 0.303, 0.5985, 0.3549], ["Si", 0.3986, 0.3007, 0.3557], ["Si", 0.4948, 0.0024, 0.3546], ["Si", 0.5954, 0.6991, 0.3534], ["Si", 0.6976, 0.3999, 0.3519], ["Si", 0.7969, 0.0995, 0.3499], ["Si", 0.8986, 0.7994, 0.3495], ["Si", 0.0014, 0.4997, 0.3502], ["C", 0.15, 0.05, 0.3172], ["C", 0.45, 0.15, 0.3172], ["C", 0.35, 0.45, 0.3172], ["C", 0.65, 0.55, 0.3172], ["C", 0.55, 0.85, 0.3172], ["C", 0.85, 0.95, 0.3172], ["C", 0.75, 0.25, 0.3172], ["C", 0.05, 0.35, 0.3172], ["C", 0.95, 0.65, 0.3172], ["C", 0.25, 0.75, 0.3172], ["Si", 0.0, 0.0, 0.2819], ["Si", 0.3, 0.1, 0.2819], ["Si", 0.2, 0.4, 0.2819], ["Si", 0.5, 0.5, 0.2819], ["Si", 0.4, 0.8, 0.2819], ["Si", 0.7, 0.9, 0.2819], ["Si", 0.6, 0.2, 0.2819], ["Si", 0.9, 0.3, 0.2819], ["Si", 0.8, 0.6, 0.2819], ["Si", 0.1, 0.7, 0.2819], ["C", 0.25, 0.25, 0.2467], ["C", 0.35, 0.95, 0.2467], ["C", 0.45, 0.65, 0.2467], ["C", 0.55, 0.35, 0.2467], ["C", 0.65, 0.05, 0.2467], ["C", 0.75, 0.75, 0.2467], ["C", 0.85, 0.45, 0.2467], ["C", 0.95, 0.15, 0.2467], ["C", 0.05, 0.85, 0.2467], ["C", 0.15, 0.55, 0.2467], ["Si", 0.1, 0.2, 0.2115], ["Si", 0.2, 0.9, 0.2115], ["Si", 0.3, 0.6, 0.2115], ["Si", 0.4, 0.3, 0.2115], ["Si", 0.5, 1.0, 0.2115], ["Si", 0.6, 0.7, 0.2115], ["Si", 0.7, 0.4, 0.2115], ["Si", 0.8, 0.1, 0.2115], ["Si", 0.9, 0.8, 0.2115], ["Si", 1.0, 0.5, 0.2115], ["C", 0.15, 0.05, 0.1762], ["C", 0.45, 0.15, 0.1762], ["C", 0.35, 0.45, 0.1762], ["C", 0.65, 0.55, 0.1762], ["C", 0.55, 0.85, 0.1762], ["C", 0.85, 0.95, 0.1762], ["C", 0.75, 0.25, 0.1762], ["C", 0.05, 0.35, 0.1762], ["C", 0.95, 0.65, 0.1762], ["C", 0.25, 0.75, 0.1762], ["Si", 0.0, 0.0, 0.141], ["Si", 0.3, 0.1, 0.141], ["Si", 0.2, 0.4, 0.141], ["Si", 0.5, 0.5, 0.141], ["Si", 0.4, 0.8, 0.141], ["Si", 0.7, 0.9, 0.141], ["Si", 0.6, 0.2, 0.141], ["Si", 0.9, 0.3, 0.141], ["Si", 0.8, 0.6, 0.141], ["Si", 0.1, 0.7, 0.141], ["C", 0.25, 0.25, 0.1057], ["C", 0.35, 0.95, 0.1057], ["C", 0.45, 0.65, 0.1057], ["C", 0.55, 0.35, 0.1057], ["C", 0.65, 0.05, 0.1057], ["C", 0.75, 0.75, 0.1057], ["C", 0.85, 0.45, 0.1057], ["C", 0.95, 0.15, 0.1057], ["C", 0.05, 0.85, 0.1057], ["C", 0.15, 0.55, 0.1057], ["Si", 0.106, 0.2001, 0.0698], ["Si", 0.2018, 0.901, 0.0714], ["Si", 0.2996, 0.5991, 0.0715], ["Si", 0.3946, 0.2992, 0.0692], ["Si", 0.5001, 0.0002, 0.0695], ["Si", 0.6053, 0.7021, 0.0692], ["Si", 0.7008, 0.402, 0.0713], ["Si", 0.7984, 0.0994, 0.0718], ["Si", 0.8944, 0.8012, 0.0703], ["Si", 0.0004, 0.5, 0.0707], ["C", 0.1552, 0.0494, 0.0343], ["C", 0.4424, 0.1497, 0.0332], ["C", 0.3463, 0.4526, 0.0337], ["C", 0.655, 0.5505, 0.0331], ["C", 0.5585, 0.8513, 0.033], ["C", 0.8455, 0.9534, 0.0352], ["C", 0.7488, 0.2504, 0.0381], ["C", 0.0581, 0.3506, 0.0338], ["C", 0.9438, 0.6502, 0.0354], ["C", 0.2519, 0.7492, 0.0377], ["Si", 0.0001, 0.999, 0.0039], ["Si", 0.3061, 0.0689, 0.9941], ["Si", 0.1955, 0.4318, 0.9952], ["Si", 0.5003, 0.5006, 0.0012], ["Si", 0.4068, 0.7848, 0.003], ["Si", 0.6968, 0.9329, 0.9944], ["Si", 0.5939, 0.2155, 0.0032], ["Si", 0.9043, 0.2838, 0.0057], ["Si", 0.8106, 0.5756, 0.9966], ["Si", 0.0948, 0.717, 0.0055], ["O", 0.465, 0.4675, 0.4757], ["O", 0.5954, 0.9344, 0.8051], ["O", 0.5194, 0.5207, 0.5674], ["O", 0.9479, 0.497, 0.5315], ["O", 0.2442, 0.475, 0.5543], ["Al", 0.983, 0.4012, 0.6737], ["O", 0.2707, 0.1309, 0.9477], ["Ca", 0.8736, 0.7478, 0.5144], ["O", 0.9494, 0.1432, 0.977], ["O", 0.9493, 0.2195, 0.6715], ["O", 0.0381, 0.4361, 0.6193], ["O", 0.0416, 0.1262, 0.5938], ["O", 0.8357, 0.4751, 0.6938], ["Ca", 0.2208, 0.1189, 0.7997], ["O", 0.2928, 0.3274, 0.7685], ["O", 0.4814, 0.0063, 0.8918], ["Ca", 0.7222, 0.6885, 0.6823], ["Al", 0.1162, 0.5352, 0.5175], ["Ca", 0.3885, 0.4475, 0.8212], ["O", 0.5708, 0.8525, 0.4458], ["O", 0.209, 0.4789, 0.4721], ["O", 0.5252, 0.0229, 0.5431], ["O", 0.0494, 0.8569, 0.9791], ["Al", 0.0704, 0.5951, 0.8331], ["O", 0.2107, 0.9904, 0.5402], ["Al", 0.0406, 0.0999, 0.7072], ["O", 0.9654, 0.8722, 0.8956], ["Ca", 0.9811, 0.4948, 0.9189], ["Al", 0.3301, 0.088, 0.8947], ["O", 0.8193, 0.7473, 0.7787], ["Al", 0.3839, 0.732, 0.6273], ["O", 0.0331, 0.4872, 0.7896], ["O", 0.773, 0.2536, 0.4475], ["O", 0.6104, 0.268, 0.6764], ["O", 0.7522, 0.0505, 0.6316], ["O", 0.857, 0.4166, 0.9774], ["Ca", 0.9145, 0.1096, 0.8994], ["Al", 0.2234, 0.4408, 0.6102], ["O", 0.8423, 0.9431, 0.4447], ["O", 0.8953, 0.9772, 0.5287], ["O", 0.9123, 0.6082, 0.8626], ["Ca", 0.7356, 0.1328, 0.524], ["O", 0.2908, 0.7976, 0.6752], ["Al", 0.1997, 0.3486, 0.8912], ["Ca", 0.3778, 0.2658, 0.701], ["O", 0.2233, 0.3802, 0.9473], ["O", 0.56, 0.7192, 0.6316], ["O", 0.0302, 0.2976, 0.8872], ["O", 0.1101, 0.0365, 0.4475], ["Ca", 0.2866, 0.0992, 0.6064], ["O", 0.5696, 0.6178, 0.8012], ["O", 0.2277, 0.7527, 0.4435], ["Al", 0.5459, 0.9529, 0.7515], ["Ca", 0.5642, 0.3333, 0.6067], ["Al", 0.0706, 0.897, 0.8518], ["O", 0.3572, 0.9169, 0.9762], ["O", 0.1312, 0.5833, 0.9764], ["Ca", 0.8016, 0.1328, 0.7866], ["O", 0.3666, 0.797, 0.5739], ["O", 0.5494, 0.3572, 0.9763], ["O", 0.5573, 0.7904, 0.7285], ["Al", 0.4117, 0.4434, 0.529], ["O", 0.6736, 0.0459, 0.7258], ["O", 0.74, 0.1161, 0.8566], ["O", 0.4416, 0.2729, 0.5451], ["O", 0.4518, 0.6435, 0.9758], ["O", 0.5695, 0.1467, 0.4701], ["O", 0.9949, 0.935, 0.7259], ["O", 0.1078, 0.7152, 0.5255], ["O", 0.7466, 0.8759, 0.9493], ["Al", 0.245, 0.6196, 0.6954], ["O", 0.7848, 0.5744, 0.6052], ["Al", 0.6338, 0.0851, 0.672], ["O", 0.9807, 0.9948, 0.8119], ["O", 0.0948, 0.7634, 0.812], ["Al", 0.2479, 0.8195, 0.5284], ["Al", 0.4978, 0.6343, 0.7475], ["O", 0.3264, 0.3103, 0.6299], ["Al", 0.6235, 0.9846, 0.8623], ["O", 0.3756, 0.0144, 0.7469], ["Al", 0.045, 0.0373, 0.5465], ["Al", 0.8847, 0.1625, 0.6199], ["Al", 0.6345, 0.6439, 0.5852], ["Al", 0.126, 0.3824, 0.756], ["O", 0.7153, 0.3333, 0.7662], ["O", 0.6848, 0.5621, 0.4483], ["O", 0.1283, 0.4682, 0.7028], ["Al", 0.6893, 0.3841, 0.7134], ["O", 0.6439, 0.0845, 0.9758], ["O", 0.3097, 0.1564, 0.4728], ["O", 0.2029, 0.5145, 0.8636], ["O", 0.6958, 0.8074, 0.8668], ["O", 0.0278, 0.3349, 0.4463], ["Ca", 0.8059, 0.5063, 0.8008], ["Al", 0.9678, 0.8529, 0.7757], ["Al", 0.8919, 0.4508, 0.5823], ["O", 0.287, 0.5812, 0.6401], ["O", 0.2054, 0.0027, 0.8639], ["Al", 0.821, 0.7709, 0.9072], ["O", 0.3253, 0.2519, 0.865], ["O", 0.8162, 0.6362, 0.9481], ["Al", 0.4393, 0.1385, 0.5088], ["O", 0.2001, 0.0838, 0.6807], ["O", 0.9506, 0.6547, 0.4455], ["O", 0.4594, 0.0341, 0.6604], ["O", 0.3212, 0.6127, 0.7457], ["O", 0.6598, 0.7591, 0.5429], ["Al", 0.5104, 0.849, 0.536], ["O", 0.8049, 0.2883, 0.5849], ["Al", 0.3277, 0.9646, 0.6943], ["O", 0.3917, 0.8147, 0.4927], ["O", 0.0479, 0.2178, 0.751], ["O", 0.5693, 0.5182, 0.7113], ["Al", 0.6713, 0.7687, 0.8115]]}, "structure_after_r2scan": {"lattice_angstrom": [[8.708, 4.354, 0.0], [-4.354, 8.708, 0.0], [0.0, 0.0, 30.886]], "sites_fractional": [["Si", 0.9823, 0.9958, 0.4168], ["Si", 0.2627, 0.0925, 0.4271], ["Si", 0.1746, 0.4015, 0.4251], ["Si", 0.5329, 0.5003, 0.4314], ["Si", 0.3997, 0.7967, 0.4338], ["Si", 0.7004, 0.9015, 0.4169], ["Si", 0.6279, 0.2012, 0.4234], ["Si", 0.9023, 0.2997, 0.4153], ["Si", 0.812, 0.6041, 0.4175], ["Si", 0.095, 0.7013, 0.4185], ["C", 0.2458, 0.2521, 0.3915], ["C", 0.3462, 0.9505, 0.3933], ["C", 0.4515, 0.6444, 0.3952], ["C", 0.5555, 0.3493, 0.3919], ["C", 0.6518, 0.0539, 0.3854], ["C", 0.7534, 0.7509, 0.3848], ["C", 0.8527, 0.4523, 0.3841], ["C", 0.9461, 0.148, 0.383], ["C", 0.0425, 0.8486, 0.3847], ["C", 0.1455, 0.5483, 0.3867], ["Si", 0.1014, 0.2006, 0.3518], ["Si", 0.2014, 0.8997, 0.3535], ["Si", 0.3031, 0.5981, 0.3551], ["Si", 0.4001, 0.2998, 0.3555], ["Si", 0.4945, 0.0014, 0.3544], ["Si", 0.596, 0.6982, 0.354], ["Si", 0.6986, 0.4002, 0.352], ["Si", 0.7976, 0.0998, 0.3496], ["Si", 0.8987, 0.7995, 0.3497], ["Si", 0.0019, 0.5005, 0.3503], ["C", 0.15, 0.05, 0.3172], ["C", 0.45, 0.15, 0.3172], ["C", 0.35, 0.45, 0.3172], ["C", 0.65, 0.55, 0.3172], ["C", 0.55, 0.85, 0.3172], ["C", 0.85, 0.95, 0.3172], ["C", 0.75, 0.25, 0.3172], ["C", 0.05, 0.35, 0.3172], ["C", 0.95, 0.65, 0.3172], ["C", 0.25, 0.75, 0.3172], ["Si", 0.0, 0.0, 0.2819], ["Si", 0.3, 0.1, 0.2819], ["Si", 0.2, 0.4, 0.2819], ["Si", 0.5, 0.5, 0.2819], ["Si", 0.4, 0.8, 0.2819], ["Si", 0.7, 0.9, 0.2819], ["Si", 0.6, 0.2, 0.2819], ["Si", 0.9, 0.3, 0.2819], ["Si", 0.8, 0.6, 0.2819], ["Si", 0.1, 0.7, 0.2819], ["C", 0.25, 0.25, 0.2467], ["C", 0.35, 0.95, 0.2467], ["C", 0.45, 0.65, 0.2467], ["C", 0.55, 0.35, 0.2467], ["C", 0.65, 0.05, 0.2467], ["C", 0.75, 0.75, 0.2467], ["C", 0.85, 0.45, 0.2467], ["C", 0.95, 0.15, 0.2467], ["C", 0.05, 0.85, 0.2467], ["C", 0.15, 0.55, 0.2467], ["Si", 0.1, 0.2, 0.2115], ["Si", 0.2, 0.9, 0.2115], ["Si", 0.3, 0.6, 0.2115], ["Si", 0.4, 0.3, 0.2115], ["Si", 0.5, 1.0, 0.2115], ["Si", 0.6, 0.7, 0.2115], ["Si", 0.7, 0.4, 0.2115], ["Si", 0.8, 0.1, 0.2115], ["Si", 0.9, 0.8, 0.2115], ["Si", 1.0, 0.5, 0.2115], ["C", 0.15, 0.05, 0.1762], ["C", 0.45, 0.15, 0.1762], ["C", 0.35, 0.45, 0.1762], ["C", 0.65, 0.55, 0.1762], ["C", 0.55, 0.85, 0.1762], ["C", 0.85, 0.95, 0.1762], ["C", 0.75, 0.25, 0.1762], ["C", 0.05, 0.35, 0.1762], ["C", 0.95, 0.65, 0.1762], ["C", 0.25, 0.75, 0.1762], ["Si", 0.0, 0.0, 0.141], ["Si", 0.3, 0.1, 0.141], ["Si", 0.2, 0.4, 0.141], ["Si", 0.5, 0.5, 0.141], ["Si", 0.4, 0.8, 0.141], ["Si", 0.7, 0.9, 0.141], ["Si", 0.6, 0.2, 0.141], ["Si", 0.9, 0.3, 0.141], ["Si", 0.8, 0.6, 0.141], ["Si", 0.1, 0.7, 0.141], ["C", 0.25, 0.25, 0.1057], ["C", 0.35, 0.95, 0.1057], ["C", 0.45, 0.65, 0.1057], ["C", 0.55, 0.35, 0.1057], ["C", 0.65, 0.05, 0.1057], ["C", 0.75, 0.75, 0.1057], ["C", 0.85, 0.45, 0.1057], ["C", 0.95, 0.15, 0.1057], ["C", 0.05, 0.85, 0.1057], ["C", 0.15, 0.55, 0.1057], ["Si", 0.106, 0.2, 0.0698], ["Si", 0.2021, 0.9006, 0.0712], ["Si", 0.2995, 0.599, 0.0714], ["Si", 0.3948, 0.2991, 0.0693], ["Si", 0.5002, 0.0001, 0.0694], ["Si", 0.6056, 0.7015, 0.0691], ["Si", 0.7012, 0.4015, 0.0711], ["Si", 0.7984, 0.0996, 0.0721], ["Si", 0.8949, 0.8005, 0.0704], ["Si", 0.0006, 0.4996, 0.0705], ["C", 0.1557, 0.0495, 0.0343], ["C", 0.4424, 0.1497, 0.0334], ["C", 0.3465, 0.4523, 0.0339], ["C", 0.6558, 0.5498, 0.033], ["C", 0.5589, 0.8507, 0.033], ["C", 0.8461, 0.9536, 0.036], ["C", 0.7487, 0.2495, 0.0381], ["C", 0.0576, 0.35, 0.0339], ["C", 0.9444, 0.6496, 0.0354], ["C", 0.2521, 0.7487, 0.0376], ["Si", 0.0002, 0.9983, 0.0046], ["Si", 0.3068, 0.0692, 0.9946], ["Si", 0.1958, 0.4302, 0.9956], ["Si", 0.5004, 0.5, 0.0014], ["Si", 0.407, 0.7845, 0.003], ["Si", 0.6985, 0.9338, 0.9958], ["Si", 0.5937, 0.2148, 0.0034], ["Si", 0.9041, 0.2826, 0.0057], ["Si", 0.8124, 0.5734, 0.9966], ["Si", 0.0955, 0.7152, 0.0053], ["O", 0.4804, 0.4463, 0.4775], ["O", 0.6014, 0.9072, 0.8081], ["O", 0.5554, 0.4695, 0.5699], ["O", 0.9806, 0.4484, 0.5298], ["O", 0.2745, 0.4466, 0.5543], ["Al", 0.0088, 0.3757, 0.6726], ["O", 0.2754, 0.1285, 0.9473], ["Ca", 0.8936, 0.6943, 0.5234], ["O", 0.9497, 0.1414, 0.9772], ["O", 0.9719, 0.1945, 0.672], ["O", 0.0662, 0.4051, 0.6183], ["O", 0.0545, 0.0819, 0.5958], ["O", 0.86, 0.456, 0.689], ["Ca", 0.2404, 0.0978, 0.8013], ["O", 0.3198, 0.3039, 0.7698], ["O", 0.4989, 0.9974, 0.8945], ["Ca", 0.7436, 0.6741, 0.6836], ["Al", 0.1448, 0.5029, 0.5179], ["Ca", 0.4128, 0.4233, 0.8238], ["O", 0.5688, 0.8566, 0.4445], ["O", 0.2273, 0.4684, 0.4694], ["O", 0.5568, 0.9896, 0.5366], ["O", 0.0492, 0.8563, 0.9798], ["Al", 0.0913, 0.5711, 0.8315], ["O", 0.2277, 0.9564, 0.5414], ["Al", 0.0629, 0.0754, 0.7077], ["O", 0.9788, 0.8527, 0.8957], ["Ca", 0.9853, 0.4813, 0.9178], ["Al", 0.3441, 0.0724, 0.8967], ["O", 0.8346, 0.7351, 0.7806], ["Al", 0.4113, 0.7034, 0.6269], ["O", 0.059, 0.4701, 0.7861], ["O", 0.776, 0.2543, 0.446], ["O", 0.6313, 0.2457, 0.6776], ["O", 0.7706, 0.022, 0.6359], ["O", 0.8566, 0.4145, 0.9772], ["Ca", 0.9303, 0.0937, 0.8993], ["Al", 0.2507, 0.4122, 0.6101], ["O", 0.8397, 0.9543, 0.4446], ["O", 0.9129, 0.9294, 0.5292], ["O", 0.9311, 0.5759, 0.858], ["Ca", 0.7646, 0.0913, 0.5124], ["O", 0.3164, 0.7702, 0.6743], ["Al", 0.2114, 0.3319, 0.8924], ["Ca", 0.3989, 0.2358, 0.7016], ["O", 0.2243, 0.3763, 0.948], ["O", 0.5871, 0.6834, 0.6308], ["O", 0.0421, 0.2814, 0.8869], ["O", 0.1097, 0.0401, 0.4466], ["Ca", 0.2953, 0.0723, 0.6078], ["O", 0.5903, 0.5968, 0.8026], ["O", 0.2262, 0.7553, 0.4448], ["Al", 0.5606, 0.9304, 0.7542], ["Ca", 0.5855, 0.2731, 0.6054], ["Al", 0.0896, 0.8756, 0.8532], ["O", 0.3572, 0.9167, 0.9764], ["O", 0.1316, 0.5811, 0.9762], ["Ca", 0.8262, 0.1151, 0.787], ["O", 0.3929, 0.7667, 0.5733], ["O", 0.5491, 0.3565, 0.9764], ["O", 0.5727, 0.7722, 0.7286], ["Al", 0.4403, 0.4075, 0.5308], ["O", 0.6886, 0.0269, 0.7302], ["O", 0.7561, 0.0947, 0.856], ["O", 0.4494, 0.2338, 0.5465], ["O", 0.4526, 0.6431, 0.9761], ["O", 0.579, 0.1422, 0.4689], ["O", 0.0102, 0.9136, 0.7268], ["O", 0.129, 0.6796, 0.5299], ["O", 0.7586, 0.8811, 0.9512], ["Al", 0.2714, 0.5917, 0.6946], ["O", 0.8282, 0.5636, 0.5962], ["Al", 0.6544, 0.062, 0.6761], ["O", 0.0049, 0.9773, 0.8129], ["O", 0.1129, 0.7435, 0.8128], ["Al", 0.2672, 0.7862, 0.5293], ["Al", 0.5209, 0.614, 0.7486], ["O", 0.3468, 0.2792, 0.631], ["Al", 0.6356, 0.9677, 0.8634], ["O", 0.3911, 0.9918, 0.7476], ["Al", 0.0592, 0.9893, 0.5494], ["Al", 0.9019, 0.1318, 0.6217], ["Al", 0.6594, 0.6056, 0.5846], ["Al", 0.1549, 0.3601, 0.7555], ["O", 0.7498, 0.3125, 0.7637], ["O", 0.6851, 0.5614, 0.4481], ["O", 0.1554, 0.4407, 0.7016], ["Al", 0.7167, 0.3655, 0.7116], ["O", 0.6425, 0.0827, 0.9764], ["O", 0.3222, 0.1284, 0.4734], ["O", 0.2227, 0.4935, 0.8627], ["O", 0.708, 0.7912, 0.8698], ["O", 0.0315, 0.3368, 0.4446], ["Ca", 0.8294, 0.4904, 0.7975], ["Al", 0.9868, 0.8344, 0.7771], ["Al", 0.9201, 0.4174, 0.5812], ["O", 0.3142, 0.5532, 0.6395], ["O", 0.2254, 0.9792, 0.8659], ["Al", 0.8281, 0.7725, 0.9117], ["O", 0.3375, 0.2335, 0.8662], ["O", 0.8201, 0.6325, 0.9478], ["Al", 0.4559, 0.1077, 0.5077], ["O", 0.2196, 0.0523, 0.6804], ["O", 0.9508, 0.654, 0.4464], ["O", 0.4815, 0.0127, 0.6621], ["O", 0.3458, 0.5858, 0.7449], ["O", 0.6711, 0.7159, 0.5403], ["Al", 0.531, 0.8161, 0.5332], ["O", 0.8275, 0.2603, 0.5875], ["Al", 0.3499, 0.9368, 0.6948], ["O", 0.4057, 0.7795, 0.4919], ["O", 0.0772, 0.1951, 0.7507], ["O", 0.6038, 0.5045, 0.7132], ["Al", 0.6889, 0.7472, 0.8149]]}, "definitions": "The barrier for holes is the channel's valence edge less the insulator's, and that for electrons is the insulator's conduction edge less the channel's. By our own rule, the glass's valence edge passes over one filled level for every 20 anions, which in oxides usually puts it 0.2 to 0.7 eV under the highest, and with nitrogen can put it further. Its conduction edge passes over up to as many empty levels that are spread over fewer than ten atoms.", "run_times": ["r²SCAN and HSE06 on the channel's crystal in our DFT code (8 atoms): 9 s on 16 vCPUs (AMD EPYC).", "melt, quench and vibrations of the glass with PET-MAD, 6 runs (120 atoms): 1,281 to 2,503 s each on 4 vCPUs (AMD EPYC, Intel Xeon).", "r²SCAN relaxation of the glass in our DFT code, 6 runs (120 atoms): 113 to 518 s each on 16 vCPUs (AMD EPYC, Intel Xeon).", "levels of the glass in our DFT code, once with HSE06 and twice with dielectric-dependent PBE0, 6 runs (120 atoms): 210 to 281 s each on 16 vCPUs (AMD EPYC).", "melt and quench of the insulator on the channel with PET-MAD, 10 runs (244 atoms): 1,217 to 2,114 s each on 16 vCPUs (AMD EPYC).", "r²SCAN relaxation of the stack in our DFT code, 10 runs (244 atoms): 68 to 233 s each on 16 vCPUs (AMD EPYC, Intel Xeon)."]}